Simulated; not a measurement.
{"formula": "CsFeI4", "space_group": "P2_1/c", "property": "electric field gradients and quadrupole couplings", "method": {"name": "r²SCAN+U+rVV10 (U = 2.5 eV on Fe)", "program": "dft", "known_error": "In our tests on 74 crystals, none a known magnet or with a U, 83 quadrupole couplings lay typically 10% from the measured ones, but small ones can be far off, and in four salts with nearly degenerate d orbitals Fe's Mössbauer splittings were mostly 1.6 to 3 times too large."}, "notes": ["The gradients are for atoms at rest. Vzz is the tensor's principal value of largest size. A coupling is the size of eQVzz/h, for the isotope's tabulated quadrupole moment Q (Stone, IAEA, INDC(NDS)-0833, 2021). A site's number counts its element's sites in the structure's order.", "Spin–orbit coupling is left out, which can move the gradients at and beside I. In our tests it moved some heavy elements' by next to nothing, and Bi's in Bi₂Se₃ by over half.", "The gradients are those of the magnetic state, whose order, uneven filling of the orbitals or slight distortion can give a site a gradient or an asymmetry that the structure's symmetry forbids. Where it makes a site's atoms differ, the largest is given. An NQR line leaves out the hyperfine field of that order, which would split it.", "The remaining notes are on the crystal's structure and ground state.", "In our tests on five chlorides and bromides, the gap in r²SCAN with a U was up to 1.5 eV too narrow.", "With spin–orbit coupling a gap in r²SCAN+U+rVV10 is usually too narrow, so it needn't be nearer the real one than the gap without.", "r²SCAN+U+rVV10 can choose the wrong magnetic order, or give one to a crystal that really has none."], "caution": "Some of these results are doubtful; see the notes after them.", "values": {"sites": {"Cs": {"Vzz_1e21_V_per_m2": -1.35, "asymmetry": 0.69, "isotope": "133Cs", "quadrupole_coupling_size_MHz": 0.112, "highest_NQR_line_MHz": 0.023}, "Fe": {"Vzz_1e21_V_per_m2": -1.34, "asymmetry": 0.82}, "I1": {"Vzz_1e21_V_per_m2": 30.6, "asymmetry": 0.2, "Vzz_axis": "towards a neighbouring Fe", "isotope": "127I", "quadrupole_coupling_size_MHz": 508, "highest_NQR_line_MHz": 151}, "I2": {"Vzz_1e21_V_per_m2": 31.1, "asymmetry": 0.03, "Vzz_axis": "towards a neighbouring Fe", "isotope": "127I", "quadrupole_coupling_size_MHz": 517, "highest_NQR_line_MHz": 155}, "I3": {"Vzz_1e21_V_per_m2": 31.6, "asymmetry": 0.11, "Vzz_axis": "towards a neighbouring Fe", "isotope": "127I", "quadrupole_coupling_size_MHz": 526, "highest_NQR_line_MHz": 158}, "I4": {"Vzz_1e21_V_per_m2": 29.8, "asymmetry": 0.19, "Vzz_axis": "towards a neighbouring Fe", "isotope": "127I", "quadrupole_coupling_size_MHz": 495, "highest_NQR_line_MHz": 147}}}, "structure": {"cell": {"a": 7.199, "b": 18.266, "c": 8.231, "beta": 107.06}, "sites": [["Cs", "4e", 0.1835, 0.1333, 0.2973], ["Fe", "4e", 0.1887, 0.6271, 0.795], ["I", "4e", 0.1795, 0.1521, 0.7979], ["I", "4e", 0.274, 0.5526, 0.0719], ["I", "4e", 0.2748, 0.5518, 0.5662], ["I", "4e", 0.3651, 0.7494, 0.8477]], "relaxed_in": "r²SCAN+U+rVV10 (U = 2.5 eV on Fe)", "starting_structure": "a measured one from the Crystallography Open Database"}, "ground_state": {"method": "r²SCAN+U+rVV10", "program": "dft", "energy_above_hull_meV_per_atom": 24, "magnetic_order": "antiferromagnetic"}, "notes_on_the_results": {"notes": ["By Löwdin's projections, I1's p orbital along the axis of Vzz holds 1.67 electrons, and the two across it 1.85 each on average; I2's p orbital along the axis of Vzz holds 1.67 electrons, and the two across it 1.84 each on average; I3's p orbital along the axis of Vzz holds 1.66 electrons, and the two across it 1.85 each on average. These counts move charge from anions to cations, so they compare only between sites with like neighbours, and to about 0.03 electron. In our tests an imbalance of under 0.2 electron followed the gradient poorly.", "Where the asymmetry is near 1, Vzz's sign and axis say little.", "The remaining notes are on the crystal's structure and ground state.", "A non-collinear magnetic order, of which none was calculated, is likely to be lower.", "In its magnetic order, a distortion shifts atoms by up to 0.01 Å, which is averaged out in the structure that is given.", "The ground state's band edges weren't searched for again with spin–orbit coupling, so its gap with that may be too wide."]}, "run_times": {"this_property": ["r²SCAN+U+rVV10 single point with electric field gradients (48 atoms, 24 k-points, spin-polarised): 21 min on 16 vCPUs (AMD EPYC).", "r²SCAN+U+rVV10 single point (48 atoms, 24 k-points, spin-polarised): 6.2 min on 32 vCPUs (AMD EPYC).", "Together these used 9.0 vCPU-hours."]}}